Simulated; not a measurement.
{"formula": "Hg2O(NO3)", "space_group": "P2_1/c", "property": "electronic permittivity and Born charges", "method": {"name": "HSE06 perturbation theory, with the ions held, on the structure from r²SCAN+rVV10", "program": "dft", "known_error": "In our tests of HSE06 on 19 crystals without moments, the electronic permittivity was typically 2% from the measured one, and at worst 35% too low."}, "notes": ["The indices and the reflectance, at normal incidence, hold well below the gap and above the vibrations, and the polarisability is by Clausius and Mossotti's relation. A single permittivity is a mean over directions, and the single index and the reflectance follow from the mean electronic permittivity. The principal indices are listed lowest first, and the birefringence is their spread.", "Tensors have x along a and y in the plane of a and b, and a Born tensor is that of the atom at its site's listed position, with a row for each direction of the field. An element's sites are numbered in the structure's order.", "The structure's stability wasn't tested in HSE06.", "The values leave out spin–orbit coupling.", "The remaining notes are on the crystal's structure and ground state.", "The gap in r²SCAN+rVV10 is typically 20 to 30% too narrow, by our tests."], "values": {"electronic_permittivity": 3.99, "refractive_index": 2.0, "principal_refractive_indices": [1.832, 1.942, 2.204], "birefringence": 0.372, "reflectance_below_the_gap": 0.111, "electronic_polarisability_Å3_per_formula_unit": 12.2, "electronic_permittivity_tensor": [[4.55, 0, -0.6], [0, 3.77, 0], [-0.6, 0, 3.66]], "born_charges_e": [{"site": "Hg1", "mean": 2.16, "tensor": [[2.07, -0.57, -0.32], [-0.2, 2.71, 0.76], [-0.07, 0.81, 1.69]]}, {"site": "Hg2", "mean": 1.63, "tensor": [[2.11, 0, -0.42], [-0.04, 1.12, 0.14], [-0.68, -0.05, 1.64]]}, {"site": "N", "mean": 2.09, "tensor": [[2.89, 0.04, -0.11], [-0.18, 2.34, -1.76], [-0.04, -1.32, 1.05]]}, {"site": "O1", "mean": -2.0, "tensor": [[-2.28, 0.06, 0.62], [0.15, -1.89, -0.19], [0.76, -0.03, -1.84]]}, {"site": "O2", "mean": -1.25, "tensor": [[-1.83, 0.4, -0.06], [0.62, -1.32, 0.45], [-0.18, 0.47, -0.6]]}, {"site": "O3", "mean": -1.16, "tensor": [[-1.84, 0.46, 0.17], [0.48, -1.04, -0.44], [0.21, -0.38, -0.62]]}, {"site": "O4", "mean": -1.46, "tensor": [[-1.13, 0.03, 0.12], [0.14, -1.93, -0.87], [0, -0.46, -1.33]]}]}, "structure": {"cell": {"a": 5.532, "b": 6.649, "c": 11.378, "beta": 101.06}, "sites": [["Hg", "4e", 0.0029, 0.1846, 0.2605], ["Hg", "4e", 0.3249, 0.5179, 0.5564], ["N", "4e", 0.4476, 0.0263, 0.6363], ["O", "4e", 0.0153, 0.5539, 0.6453], ["O", "4e", 0.2396, 0.1041, 0.6024], ["O", "4e", 0.3658, 0.5946, 0.8953], ["O", "4e", 0.4673, 0.6265, 0.2047]], "relaxed_in": "r²SCAN+rVV10", "starting_structure": "a calculated one from the Materials Project"}, "ground_state": {"method": "r²SCAN+rVV10", "program": "dft", "energy_above_hull_meV_per_atom": 0, "magnetic_order": "none"}, "notes_on_the_results": {"notes": ["Light that passes straight through the layers has indices of 1.942 and 2.178, which differ by 0.236."]}, "run_times": {"this_property": ["HSE06 single point (28 atoms, 12 k-points): 31 s on 16 vCPUs (Intel Xeon).", "HSE06 DFPT permittivity and Born charges with their ground state (28 atoms, 12 k-points, further k-points of its own for the field's response): 3.3 min on 32 vCPUs (Intel Xeon).", "Together these used 1.9 vCPU-hours."]}}